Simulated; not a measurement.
{"material": "amorphous SiO₂/largely crystalline HfO₂ with an oxide layer of 50% Ba and 50% La", "family": "dipole layers between amorphous silica and largely crystalline hafnia", "design": {"dopant": "Ba", "codopant": "La", "share": 50}, "added_cations_1e14_per_cm2": {"Ba": 3.63, "La": 3.63}, "method": "Learned potentials made this structure. NEP89 quenched the two films, and PET-MAD relaxed them, and then, with every mass set to 25 u, melted the middle of the stack at 5000 K, held it at 3200 K for 4.5 ps, cooled it to 1400 K in 9 ps and then to 100 K, and relaxed it. r²SCAN at 500 eV (PAW, Γ point, dipole correction) then relaxed it for up to 12 steps, towards 0.12 eV/Å. Atoms tagged 0 stayed where the potentials put them, and those tagged 2 moved as one body. The undoped stacks' and crystalline oxides' values were calculated beforehand in the DFT code, with the same PAW files. A threshold shift is the vacuum step of a blank, which is the same stack with a layer of HfO₂, less this stack's.", "check_against_measurements": "This method missed its check: for six elements, differences between mean shifts were 0.32 V off, where 0.25 was allowed and predicting no change gives 0.44. That supports a large change's direction, and not its size. The other quantities are unchecked. No measured shift was compared for Ba.", "limits": "There is no silicon channel, gate metal or fixed charge, and the layer was put at the interface by hand. The potentials have no explicit long-range electrostatics. PET-MAD's energies favour large dipoles more than r²SCAN's do, so it probably exaggerates differences between layers. The slab's free faces can set its gap. The melt's height is fixed by an assumed volume for each oxide, which the added thickness mostly repeats.", "note": "This is one small glass. Its step scatters from glass to glass by 0.6 to 1.2 V, depending on the layer, so only the mean of many is a prediction. A state's shares are as the DFT code divides it among the atoms, and another division would give other shares.", "zero_of_the_shifts": "The blank only adds HfO₂ to HfO₂, which should shift nothing, yet its vacuum step lies 0.26 ± 0.05 V from that of the stack with no layer, for an unknown cause. So the zero of these shifts is unsure by about that much, and those from the blank were mostly more negative than the measured ones.", "threshold_shift_of_all_cells_V": {"mean": -1.017, "standard_error": 0.071, "cells": 128, "mean_from_the_stack_with_no_layer": -0.752}, "r2SCAN": {"vacuum_step_hafnia_less_silica_eV": -1.351, "slab_gap_eV": 3.492, "highest_filled_state_shares": {"O": 0.93, "Si": 0.07, "Hf": 0.0, "Ba": 0.0, "La": 0.0}, "lowest_empty_state_shares": {"O": 0.4, "Si": 0.0, "Hf": 0.6, "Ba": 0.0, "La": 0.0}, "threshold_shift_V": -0.149, "largest_force_left_eV_per_angstrom": 0.099, "dopants": {"Ba": {"effective_coordination_number": 5.44, "oxygen_bond_angstrom": 2.722, "share_of_its_oxygens_on_Si": 0.47, "share_of_its_oxygens_on_Hf": 0.53}, "La": {"effective_coordination_number": 5.6, "oxygen_bond_angstrom": 2.447, "share_of_its_oxygens_on_Si": 0.7, "share_of_its_oxygens_on_Hf": 0.35}}, "Si_O_Si_bridges": 42, "oxygens_on_one_Si": 13, "O_O_bonds": 0}, "structure_from_the_learned_potentials": {"cell_angstrom": [10.5, 10.5, 30.0], "elements": "O Si O O O O Si O O O Si O O O Si O O Si O Si O Si O O O Si O Si Si O Si Si O O O O Si O O O O O Si O O O O O Si Si Si Si O O O O O O O O Si O O Si Si Si O O Si O Si O O Hf O Hf Hf Hf Hf O Hf O Hf Hf O O Hf O Hf O Hf O Hf O O Hf O O O Hf O Hf O O O O O O O O O O Hf O O O O O O O O O O O Hf Hf Hf O Hf O O Hf O O O O Hf O Hf O Hf O O O O O Ba O Ba Ba O O O O O La Ba La La O La O", "tags": "010100001001101001000101011101000010001111011110110101011011111010010011112211221221121212112222111112212221122121222111122212211112121112222121111111111111111111", "positions_angstrom": [[2.121, 7.28, 5.461], [7.019, 8.884, 9.978], [10.264, 1.556, 8.196], [2.946, 5.082, 14.343], [2.691, 8.242, 7.95], [8.355, 8.876, 7.015], [4.831, 10.38, 6.345], [0.05, 10.174, 6.235], [8.843, 1.194, 10.943], [6.27, 8.581, 8.583], [0.687, 0.964, 6.972], [2.499, 9.37, 11.527], [1.594, 2.744, 10.014], [10.127, 7.461, 5.832], [2.753, 7.84, 11.13], [0.096, 8.623, 8.248], [5.405, 4.219, 6.611], [4.638, 5.832, 10.247], [1.073, 3.748, 7.801], [0.381, 2.865, 8.955], [3.674, 9.359, 5.766], [8.998, 2.817, 11.308], [3.021, 3.514, 5.938], [4.027, 7.35, 10.252], [0.8, 4.905, 5.477], [0.199, 7.782, 14.28], [0.639, 6.279, 13.741], [0.291, 1.632, 13.353], [0.868, 6.426, 6.045], [1.098, 2.064, 14.678], [1.425, 3.586, 6.225], [3.498, 0.993, 8.567], [4.831, 1.484, 5.87], [4.603, 10.494, 7.937], [8.475, 9.62, 9.647], [6.742, 6.724, 6.854], [9.913, 8.779, 6.786], [4.023, 2.496, 8.169], [3.354, 0.669, 10.126], [1.42, 0.88, 12.321], [7.257, 7.649, 10.955], [7.642, 3.265, 12.006], [6.857, 8.356, 7.097], [3.298, 2.448, 11.826], [10.08, 4.65, 15.797], [9.671, 3.441, 9.933], [5.596, 5.758, 11.564], [1.055, 6.288, 7.663], [2.001, 5.659, 13.181], [6.686, 6.834, 12.292], [1.317, 7.613, 8.553], [9.856, 6.08, 16.55], [0.813, 2.128, 5.822], [2.793, 6.89, 12.437], [2.126, 0.716, 7.715], [9.658, 0.51, 13.468], [3.537, 4.655, 10.407], [6.137, 9.443, 6.101], [6.504, 10.271, 10.739], [1.412, 7.488, 10.176], [3.044, 0.682, 11.747], [7.214, 1.599, 8.737], [1.646, 4.523, 12.071], [5.452, 5.758, 7.224], [7.714, 0.668, 9.832], [3.242, 7.932, 6.433], [4.287, 6.706, 6.617], [4.071, 0.394, 12.99], [4.372, 2.923, 6.626], [5.309, 5.519, 8.831], [2.486, 3.602, 11.044], [5.971, 7.912, 13.255], [2.455, 4.208, 18.873], [7.725, 5.673, 19.151], [2.594, 3.249, 22.518], [4.345, 4.663, 23.004], [4.332, 5.444, 18.986], [9.573, 3.044, 20.269], [4.344, 9.91, 23.017], [6.099, 5.775, 22.724], [6.217, 8.603, 20.31], [9.593, 3.245, 22.522], [0.844, 4.66, 23.004], [2.476, 8.511, 20.426], [0.592, 7.35, 20.349], [2.594, 0.523, 22.721], [9.575, 8.76, 20.38], [4.343, 8.536, 24.489], [4.257, 0.404, 18.236], [7.841, 3.288, 24.477], [5.592, 3.372, 16.493], [2.907, 6.784, 19.454], [9.595, 1.994, 24.106], [2.594, 8.497, 22.534], [4.341, 3.291, 24.475], [0.846, 9.909, 23.017], [10.111, 2.901, 12.546], [7.84, 9.747, 20.916], [5.594, 1.972, 18.118], [0.998, 5.687, 19.36], [9.996, 2.039, 18.517], [7.846, 4.661, 23.007], [0.844, 6.095, 24.535], [5.886, 9.777, 18.781], [4.345, 0.852, 24.534], [6.092, 3.251, 22.52], [6.092, 8.498, 22.534], [2.312, 1.455, 17.681], [8.121, 7.403, 20.032], [0.845, 0.851, 24.536], [0.847, 3.289, 24.475], [7.062, 2.344, 15.533], [2.595, 7.242, 24.113], [0.924, 4.397, 20.948], [7.85, 6.095, 24.538], [9.594, 0.518, 22.726], [6.097, 0.523, 22.724], [9.922, 9.75, 18.676], [4.227, 1.771, 20.237], [8.414, 6.103, 17.319], [0.872, 9.813, 20.886], [9.596, 5.773, 22.72], [9.593, 8.494, 22.532], [4.345, 6.096, 24.533], [6.066, 2.887, 20.208], [7.843, 9.908, 23.019], [6.095, 1.999, 24.104], [0.726, 6.178, 17.444], [2.653, 2.989, 20.496], [7.709, 4.434, 20.843], [7.809, 1.996, 20.085], [2.596, 1.999, 24.103], [4.379, 4.375, 20.77], [2.593, 5.775, 22.719], [4.34, 9.213, 20.914], [6.197, 4.309, 18.664], [0.902, 0.622, 18.944], [7.845, 0.85, 24.539], [9.596, 7.241, 24.113], [0.845, 8.536, 24.489], [6.096, 7.244, 24.115], [4.028, 2.611, 15.572], [7.84, 8.535, 24.491], [5.779, 6.822, 19.328], [9.767, 7.391, 15.569], [4.156, 5.012, 17.069], [4.66, 6.932, 15.314], [7.764, 5.946, 13.026], [6.838, 10.336, 13.427], [5.184, 3.493, 13.106], [9.781, 8.35, 13.064], [4.352, 10.125, 16.436], [6.164, 4.828, 15.198], [9.625, 4.764, 19.195], [0.977, 1.891, 20.516], [2.744, 0.222, 15.021], [7.917, 0.729, 17.678], [2.039, 3.722, 16.296], [10.366, 9.645, 11.465], [2.593, 9.764, 18.904], [8.323, 4.202, 14.328], [1.452, 8.74, 14.655]]}, "structure_after_r2SCAN": {"cell_angstrom": [10.5, 10.5, 30.0], "elements": "O Si O O O O Si O O O Si O O O Si O O Si O Si O Si O O O Si O Si Si O Si Si O O O O Si O O O O O Si O O O O O Si Si Si Si O O O O O O O O Si O O Si Si Si O O Si O Si O O Hf O Hf Hf Hf Hf O Hf O Hf Hf O O Hf O Hf O Hf O Hf O O Hf O O O Hf O Hf O O O O O O O O O O Hf O O O O O O O O O O O Hf Hf Hf O Hf O O Hf O O O O Hf O Hf O Hf O O O O O Ba O Ba Ba O O O O O La Ba La La O La O", "tags": "010100001001101001000101011101000010001111011110110101011011111010010011112211221221121212112222111112212221122121222111122212211112121112222121111111111111111111", "positions_angstrom": [[2.121, 7.28, 5.461], [7.042, 8.881, 9.966], [10.264, 1.556, 8.196], [2.918, 4.936, 14.172], [2.691, 8.242, 7.95], [8.355, 8.876, 7.015], [4.831, 10.38, 6.345], [0.05, 10.174, 6.235], [8.972, 1.146, 10.823], [6.27, 8.581, 8.583], [0.687, 0.964, 6.972], [2.509, 9.325, 11.4], [1.622, 2.707, 9.965], [10.127, 7.461, 5.832], [2.759, 7.785, 11.094], [0.096, 8.623, 8.248], [5.405, 4.219, 6.611], [4.681, 5.751, 10.273], [1.073, 3.748, 7.801], [0.381, 2.865, 8.955], [3.674, 9.359, 5.766], [9.071, 2.743, 11.247], [3.021, 3.514, 5.938], [4.014, 7.24, 10.236], [0.8, 4.905, 5.477], [0.132, 7.696, 14.246], [0.634, 6.263, 13.62], [0.254, 1.463, 13.286], [0.868, 6.426, 6.045], [1.089, 1.822, 14.61], [1.425, 3.586, 6.225], [3.498, 0.993, 8.567], [4.831, 1.484, 5.87], [4.603, 10.494, 7.937], [8.48, 9.604, 9.569], [6.742, 6.724, 6.854], [9.913, 8.779, 6.786], [4.023, 2.496, 8.169], [3.391, 0.715, 10.129], [1.331, 0.678, 12.248], [7.333, 7.652, 10.941], [7.697, 3.143, 11.929], [6.857, 8.356, 7.097], [3.063, 2.37, 11.957], [10.279, 4.405, 15.45], [9.699, 3.472, 9.918], [5.7, 5.714, 11.533], [1.055, 6.288, 7.663], [1.981, 5.629, 13.071], [6.814, 6.763, 12.256], [1.317, 7.613, 8.553], [9.99, 5.737, 16.341], [0.813, 2.128, 5.822], [2.82, 6.894, 12.44], [2.126, 0.716, 7.715], [9.545, 0.433, 13.397], [3.7, 4.474, 10.533], [6.137, 9.443, 6.101], [6.566, 10.274, 10.734], [1.403, 7.427, 10.166], [2.97, 0.586, 11.711], [7.218, 1.622, 8.751], [1.569, 4.616, 11.869], [5.452, 5.758, 7.224], [7.76, 0.658, 9.794], [3.242, 7.932, 6.433], [4.287, 6.706, 6.617], [4.066, 0.293, 12.878], [4.372, 2.923, 6.626], [5.309, 5.519, 8.831], [2.451, 3.548, 11.052], [6.075, 7.772, 13.266], [2.595, 3.681, 18.591], [7.864, 5.117, 18.881], [2.752, 2.638, 22.22], [4.502, 4.052, 22.706], [4.475, 4.922, 18.746], [9.736, 2.471, 19.958], [4.502, 9.299, 22.72], [6.256, 5.164, 22.426], [6.388, 8.056, 20.021], [9.751, 2.634, 22.224], [1.002, 4.049, 22.706], [2.632, 7.97, 20.14], [0.743, 6.8, 20.107], [2.752, -0.088, 22.424], [9.732, 8.209, 20.081], [4.501, 7.925, 24.192], [4.443, -0.142, 17.978], [7.998, 2.676, 24.179], [5.67, 2.961, 16.236], [3.049, 6.23, 19.233], [9.753, 1.383, 23.808], [2.751, 7.886, 22.236], [4.498, 2.68, 24.177], [1.003, 9.297, 22.72], [10.187, 2.792, 12.483], [8.004, 9.184, 20.628], [5.738, 1.463, 17.819], [1.143, 5.147, 19.132], [10.163, 1.488, 18.222], [8.004, 4.05, 22.71], [1.002, 5.484, 24.237], [6.074, 9.227, 18.487], [4.502, 0.241, 24.236], [6.249, 2.639, 22.222], [6.25, 7.887, 22.236], [2.482, 0.885, 17.387], [8.288, 6.859, 19.709], [1.003, 0.239, 24.238], [1.005, 2.678, 24.177], [7.112, 1.967, 15.259], [2.752, 6.63, 23.816], [1.069, 3.803, 20.659], [8.008, 5.483, 24.24], [9.752, -0.094, 22.429], [6.254, -0.088, 22.426], [10.07, 9.197, 18.379], [4.371, 1.193, 19.923], [8.521, 5.558, 17.042], [1.03, 9.258, 20.581], [9.753, 5.162, 22.422], [9.75, 7.883, 22.235], [4.502, 5.485, 24.236], [6.21, 2.316, 19.882], [8.001, 9.297, 22.722], [6.252, 1.387, 23.807], [0.84, 5.773, 17.263], [2.804, 2.416, 20.187], [7.856, 3.856, 20.54], [7.957, 1.442, 19.754], [2.753, 1.388, 23.806], [4.534, 3.783, 20.488], [2.751, 5.164, 22.421], [4.504, 8.669, 20.615], [6.324, 3.786, 18.358], [1.066, 0.048, 18.634], [8.002, 0.238, 24.242], [9.754, 6.63, 23.816], [1.002, 7.925, 24.192], [6.254, 6.633, 23.817], [4.083, 2.288, 15.306], [7.997, 7.924, 24.193], [5.934, 6.276, 19.082], [9.819, 7.171, 15.569], [4.264, 4.629, 16.83], [4.765, 6.685, 15.198], [7.913, 5.848, 12.919], [6.762, 10.268, 13.484], [5.223, 3.275, 12.814], [9.635, 8.282, 13.11], [4.564, 9.682, 16.136], [6.192, 4.474, 14.978], [9.779, 4.209, 18.909], [1.147, 1.308, 20.209], [2.792, 0.015, 14.934], [8.096, 0.234, 17.342], [2.12, 3.501, 16.018], [10.27, 9.473, 11.44], [2.774, 9.196, 18.6], [8.349, 4.019, 14.176], [1.348, 8.688, 14.609]]}, "run_times": ["melt and quench of 2 cells with the learned potential PET-MAD, 64 runs (162 atoms): 1,986 to 5,332 s each on 4 vCPUs (AMD EPYC, Intel Xeon).", "r²SCAN relaxation, 128 runs (162 atoms): 138 to 1,000 s each on 16 vCPUs (AMD EPYC, Intel Xeon).", "HSE06 single point, 4 runs (162 atoms): 457 to 751 s each on 16 vCPUs (AMD EPYC)."]}